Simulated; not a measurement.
{"formula": "Ag2NiPO4", "space_group": "Pmn2_1", "property": "altermagnetism and spin splitting", "method": {"name": "r²SCAN+U (U = 2.4 eV on Ni)", "program": "dft", "known_error": "Its classing of a given order agreed with a second analysis for all 137 antiferromagnets in our tests, so it is as sure as the calculated order and structure."}, "notes": ["In the calculated order, spins are opposed in half of the Ni–Ni pairs at 4.51 Å and in all at 4.73 Å. The real crystal's pattern can be another.", "The remaining notes are on the crystal's structure and ground state.", "r²SCAN+U can choose the wrong magnetic order, or give one to a crystal that really has none."], "caution": "The crystal's structure or ground state is in some doubt; see the notes after the results.", "values": {"is_altermagnet": false, "largest_spin_moment_within_a_sphere_μB": 1.64, "best_other_order_less_best_altermagnet_meV_per_magnetic_atom": -6.9}, "structure": {"cell": {"a": 6.208, "b": 7.123, "c": 4.735}, "sites": [["Ag", "4b", 0.235, 0.1093, 0], ["Ni", "2a", 0, 0.6579, 0.0077], ["P", "2a", 0, 0.3966, 0.5307], ["O", "2a", 0, 0.4003, 0.8553], ["O", "2a", 0, 0.6007, 0.4193], ["O", "4b", 0.1998, 0.2867, 0.4289]], "relaxed_in": "r²SCAN+U (U = 2.4 eV on Ni)", "starting_structure": "a calculated one from the Alexandria database"}, "ground_state": {"method": "r²SCAN+U", "program": "dft", "energy_above_hull_meV_per_atom": 183, "magnetic_order": "antiferromagnetic"}, "notes_on_the_results": {"notes": ["It isn't an altermagnet, since a translation takes one spin's atoms to the other's, which makes the two spins' bands the same at every k-point. Of the orders that were searched, the best altermagnet lies 6.9 meV per Ni higher. That compares the best order of each sort on the structure and k-points of the search's rougher runs, and so leaves out what each gains by relaxing.", "The remaining notes are on the crystal's structure and ground state.", "The crystal comes out as a metal with its U, which suits insulators: a U favours moments, and an order of charges or orbitals that would open a gap can be missed."]}}